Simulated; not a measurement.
{"what": "Modifying a surface, as before an etch: OH replaced by F, on hydroxylated bixbyite In₂O₃(111), with 3.4 bridging OH per nm²", "coverage": "1 exchange in the cell, which is 0.6 per nm², or 1 for each (1×1) cell of the unreconstructed face", "series": "The coverage changes, through 1, 2, 4 and 6 in the cell.", "method": "Plane-wave PAW DFT in our DFT code, with a smooth cutoff centred on 570 eV, a Γ-centred 2×2 mesh, a dipole correction, and Gaussian smearing of 0.02 eV, extrapolated to zero. Slabs and gases were relaxed in r²SCAN+rVV10. RPBE, rev-vdW-DF2 and HSE06 are single points on the r²SCAN+rVV10 structures and lattice, and of those only rev-vdW-DF2 has dispersion. The cell keeps the untreated lattice, so a modified layer can be strained. Energies have no zero-point, thermal or spin–orbit terms, and none is a barrier. Each slab's energy had a search for lower electronic states, spin-polarised ones included (a lighter one in HSE06). Each gas is the lowest of a few shapes, in each functional's own lowest spin, which needn't be the measured ground state.", "starting_surface": "In₄₈H₁₂O₇₈, over 177.7 Å². The slab was cut from the bulk crystal, with 3 trilayers, of which the lowest is held. Water was split on it, at places that were sought with the learned potential PET-MAD and ranked in r²SCAN+rVV10. Its back has the same ending, which is held too.", "search": "Basin hopping with short anneals, on the learned potentials PET-MAD-XS and PET-MAD-S (1.6), which have no spin, tried 5,256 structures, with the added atoms on the surface, in its bonds and beneath it. The lowest structures with other added elements were also tried here, first on a learned potential. The surface's own atoms could move, but none was added or lost beyond the exchange, which fixes only the net composition. A structure didn't count if a molecule had come off (but for a hydride that hydrogen bonds hold), if two like added atoms had bonded, if one lay among the held atoms, or if it stood over 6 Å above the starting top. DFT calculated 16 of them and relaxed 16, with PET-MAD-S choosing the optimiser's steps. The lowest in this cell needn't be the real surface's form, nor one that it can reach.", "known_errors": "This surface's values haven't been checked against measurements. On elemental metals, r²SCAN+rVV10 overbound 14 measured adatoms by a mean 12% of their bonds (0.41 eV), and RPBE erred by 5%. Against nine measured enthalpies of reactions among main-group gases, the bare electronic energies were off by a mean 2% (0.16 eV) in r²SCAN+rVV10, 8% in RPBE, 5% in rev-vdW-DF2 and 2% in HSE06. Against four of tungsten's fluorides, which also lack spin–orbit coupling, r²SCAN+rVV10 overbound by a mean 7% (0.9 eV). Removal energies haven't been checked against measurements, and aren't etch rates. They can jump by several eV between coverages, with how well the hole heals. Of about 1,600 whose remaining atoms another calculation also reached, a fifth were over 10% lower with the rest in its lowest known form. RPBE's removal energies can be far below the others'. In one test each on Si, TiN and HfO₂, relaxing the slabs in RPBE at its own volume raised them by 1, 5 and 19% (up to 0.65 eV), which closed under a fifth of that difference. A second search, twice as hard and from another seed, ended over 0.05 eV a cell above or below the first in 3 of 78 plain overlayers, and in 33 of 76 rebuilt layers. Those 33 differed by a median 3% of the mean reaction energy (0.04 eV), and four by over 10%. On the same structures and one k-point, VASP differed from our DFT code by a mean 0.7% in both 173 reaction energies (0.01 eV) and 100 removal energies (0.03 eV).", "lowest_structure_in_r²SCAN+rVV10": "The added atoms lie on the surface, and break none of its back bonds.", "reaction_energies_eV (negative is downhill)": [{"reaction": "OH(surface) + HF(g) → F(surface) + H₂O(g)", "mean_from_the_starting_surface": {"r²SCAN+rVV10": -0.41, "RPBE": -0.49, "rev-vdW-DF2": -0.38, "HSE06": -0.44}, "methods_on_its_sign": "they agree"}, {"reaction": "OH(surface) + 1/2 F₂(g) → F(surface) + 1/2 O₂(g) + 1/2 H₂(g)", "mean_from_the_starting_surface": {"r²SCAN+rVV10": -0.74, "RPBE": -0.83, "rev-vdW-DF2": -0.67, "HSE06": -0.73}, "methods_on_its_sign": "they agree"}], "the_modified_layer": {"about": "All in r²SCAN+rVV10, as means over each group. For the surface's own atoms, two numbers are the values before and after the modification. Bonds are judged by distance. A back bond joins two of the starting surface's atoms, other than H and terminal groups, and counts as broken once it's 25% longer or another atom has gone into it. ICOHP (more negative for a stronger covalent bond, and not a bond energy) and the bond order ICOBI come from our DFT code's own, still provisional projection, and compare only between bonds of the same elements. Bader's charges are left out where their basins are in doubt. Löwdin's depend on the projection, and show only trends.", "added_atoms": [{"atoms": "1 F, bonded to 2 In", "height_over_those_Å": 1.29, "Bader_charge_e": -0.8, "Löwdin_charge_e": -0.55, "F–In": {"length_Å": 2.254, "range_Å": [2.22, 2.29], "ICOHP_eV": -2.84, "ICOBI": 0.3}}], "lowest_and_highest_added_atom_over_the_starting_top_Å": [-0.98, -0.98], "mean_distance_to_the_nearest_like_added_atom_Å": {"F": 14.32}, "the_surface's_atoms": [{"atoms": "2 In, bonded to 1 F of the added atoms", "rise_Å": -0.02, "Bader_charge_e": [1.97, 1.99], "change_of_Löwdin_charge_e": 0.04, "back_bonds_an_atom": {"before": 6.0, "kept": 5.0, "lost_in_the_exchange": 1.0}, "kept_back_bonds": {"to": "O", "length_Å": [2.204, 2.196], "ICOHP_eV": [-3.42, -3.47], "ICOBI": [0.414, 0.422]}}], "broken_back_bonds_in_the_cell": 0}, "levels_eV": {"about": "The edges are the highest filled and lowest empty levels on the mesh, from the vacuum over the top face. The whole slab's are often states of its untreated back, so the upper half's take only levels with a third or more of their weight above about the starting slab's middle, and can jump by 1 eV or more as a level crosses that share. They are a thin slab's, which may be surface states, and aren't the bulk's ionisation energy or electron affinity.", "edges": {"r²SCAN+rVV10": {"before": {"whole_slab": [-5.77, -4.0], "upper_half": [-5.77, -4.0]}, "after": {"whole_slab": [-6.02, -4.25], "upper_half": [-6.02, -4.25]}}, "HSE06": {"before": {"whole_slab": [-6.43, -3.7], "upper_half": [-6.43, -3.7]}, "after": {"whole_slab": [-6.68, -3.95], "upper_half": [-6.68, -3.95]}}}, "rise_of_the_vacuum_level_over_the_held_atoms'_potential": {"r²SCAN+rVV10": 0.25, "RPBE": 0.24, "rev-vdW-DF2": 0.25, "HSE06": 0.25}}, "other_structures": {"others_that_r²SCAN+rVV10_relaxed_to_within_0.01_to_0.2_eV_a_cell": 4, "some_with_other_sites_or_bonds (which needn't be the next lowest)": [{"r²SCAN+rVV10_energy_above_this_one_eV_a_cell": 0.08, "added_atoms": "1 F bonded to 3 In. Broken bonds of the surface's own: 0."}, {"r²SCAN+rVV10_energy_above_this_one_eV_a_cell": 0.16, "added_atoms": "1 F bonded to 3 In, with at least one of those over 0.6 Å above it. Broken bonds of the surface's own: 0."}]}, "structure": {"about": "Relaxed in r²SCAN+rVV10, in Cartesian Å, and without its 89 deepest atoms.", "cell": [[14.324, 0.0, 0.0], [-7.162, 12.405, 0.0], [0.0, 0.0, 30.0]], "added": ["F 1.95 11.92 11.67"], "others": ["H -4.23 7.98 12.64", "H 2.35 4.75 12.64", "H -5.43 11.52 12.36", "H 5.48 11.36 12.36", "H -0.12 1.95 12.35", "O -4.11 8.13 11.70", "O 2.17 4.78 11.70", "O -5.50 11.41 11.40", "O 0.02 1.94 11.40", "O 5.44 11.47 11.40", "O 6.91 8.30 11.04", "O 3.67 1.84 11.04", "O 10.89 2.26 11.03", "O 8.96 5.05 10.89", "O 5.47 5.23 10.89", "O 7.05 2.11 10.88", "O -2.01 5.05 10.77", "O 3.78 8.14 10.77", "O -1.78 11.62 10.77", "In 8.75 9.29 10.47", "In 1.89 2.93 10.46", "In 8.96 2.95 10.46", "In 7.28 6.28 10.45", "In 5.23 3.16 10.45", "In 10.84 0.18 10.44", "In 10.65 6.35 10.33", "In 3.50 6.05 10.33", "In 7.32 0.00 10.32", "In 7.16 12.40 10.21", "In 5.36 9.41 10.11", "In -3.68 12.34 10.11", "In -1.69 3.05 10.11", "In -1.77 9.69 9.96", "In -0.35 6.03 9.96", "In 2.11 9.08 9.96", "O 0.37 10.21 9.83", "O -1.86 7.62 9.81", "O 1.49 6.98 9.81", "O -3.88 10.20 9.49", "O 3.60 10.66 9.49", "O 0.27 3.94 9.49", "O 9.12 0.84 9.47", "O 9.02 7.49 9.47", "O 3.32 4.07 9.46", "O 7.18 10.48 9.32", "O 1.65 0.98 9.31", "O 12.65 0.94 9.30"]}, "run_times": ["r²SCAN+rVV10 relaxation of the starting surface in our DFT code, with other functionals' single points (138 atoms): 1,488 s on 16 vCPUs (Intel Xeon).", "r²SCAN+rVV10 relaxations of a gas in our DFT code, with other functionals' single points, 5 runs (2 to 3 atoms): 29 to 1,851 s each on 8 vCPUs (AMD EPYC).", "relaxations with the treatment undone, on the learned potential PET-MAD-S (1.6): 167 s on 16 vCPUs (Intel Xeon).", "HSE06 single points in our DFT code, from r²SCAN+rVV10's states, 2 runs (137 to 138 atoms): 52 to 56 s each on one H200.", "basin hopping on the learned potentials PET-MAD-XS and PET-MAD-S (1.6), 2 runs (137 atoms): 1,498 to 2,595 s each on 16 vCPUs (AMD EPYC, Intel Xeon).", "r²SCAN+rVV10 relaxations of a coverage's candidates in our DFT code, with other functionals' single points (137 atoms): 4,997 s on 16 vCPUs (AMD EPYC).", "relaxations with a learned potential, and not DFT (137 atoms): 2 s on one shared H100.", "a look for atoms to remove, on the learned potential PET-MAD-S (1.6): 2 s on 16 vCPUs (AMD EPYC)."]}